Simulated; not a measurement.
{"material": "ZrB₂ on O-terminated diamond(110)", "family": "contacts to diamond", "design": {"semiconductor": "diamond", "face": "(110)", "contact": "ZrB2", "termination": "O"}, "name": "ZrB₂ on O-terminated diamond(110)", "semiconductor": "diamond", "semiconductor_face": "(110)", "contact": "ZrB2", "contact_structure": "AlB₂ type", "contact_space_group": "P6/mmm", "spin": "none, so any magnetic order is left out", "terminating_element": "O", "segregated_element": null, "method": "Periodic cells of alternating semiconductor and contact, each with two interfaces and its own orientation of the contact, which takes the strain. The learned potential PET-MAD chose each cell's endings and arrangement. Our DFT code then relaxed all but the semiconductor's middle in r²SCAN (PAW, 480 eV). A barrier joins r²SCAN's Fermi level to the bulk's HSE06 band edges through the electrostatic potential in that middle, with spin–orbit coupling in the valence edge. It and the interface energy are means of the cell's two interfaces. The interface energy is against the bulk semiconductor and the strained contact, whose strain energy is the learned potential's, at the chemical potentials given, which are in the middle of any range that is left free, and against the pure element for any added atoms. That with no reservoir has each cell at the potentials that favour it least, of those that the two crystals allow. A relaxation has settled once its forces are under 0.12 eV/Å and the next step promises under 0.03 eV, or once they are under 0.35 eV/Å and two steps have gained under 0.03 eV.", "check_against_measurements": {"summary": "This method failed its comparison with measurements on such contacts. Against published hole barriers of 38 contacts on bare or terminated diamond, it was 0.62 eV off (root mean square), and 0.31 eV too high on average. The difference between two contacts or terminations was 0.66 eV off, which ties with the 0.67 eV of predicting none. Compounds and interface energies are unchecked. That comparison came before terminated faces were made to keep their order, and a rerun of most of those cases was no better. The calculated gap is 5.30 eV, against a measured 5.47 (as quoted by Baumann and Nemanich, Journal of Applied Physics 83, 2072, 1998). So these values are this method's, and aren't known to be a real contact's.", "properties": {}}, "notes": ["with one cell, the barrier is that of the arrangement found, and another search could give a different one", "the interface energy includes the added atoms' binding, against their own gas or crystal, so it can be negative", "every interface is clean and at 0 K; the search lets the outer 3 to 4 Å of each crystal mix, which for a reactive metal can take up most or all of the contact, as that may be only 11 Å thick", "the search is short and can miss the lowest arrangement, and the barriers have no image lowering or band bending", "the k-mesh is shifted to leave out the zone's centre, so states at a band's very edge aren't sampled; a negative barrier means that the Fermi level lies in the band, and its size is rough", "VASP supplied the band edges' small steps from the k-mesh to the true extrema, and the spin–orbit shift", "each face has one terminating atom for each of its outer atoms, and the search favoured arrangements that keep that layer on it under the contact"], "electron_barrier_eV": 2.99, "hole_barrier_eV": 2.31, "hse06_band_gap_eV": 5.3, "interface_energy_J_per_m2": -1.44, "interface_energy_with_no_reservoir_J_per_m2": -0.48, "values_are": "means over the cells", "cells_without_a_result": 0, "barrier_standard_error_eV": 0.52, "barrier_standard_error_is": "from the 0.52 eV by which such a contact's cells usually scatter", "chemical_potentials_against_the_elements_eV": {"C": 0.0, "Zr": -1.6, "B": -0.8}, "cells": [{"contact_face": "(10-11)", "contact_strains_percent": [-2.6, -2.8], "area_angstrom2": 53.8, "formula": "C144B48O24Zr20", "electron_barrier_eV": 2.99, "hole_barrier_eV": 2.31, "interface_energy_J_per_m2": -1.44, "rough_electron_barriers_at_the_semiconductors_upper_and_lower_faces_from_the_field_in_its_middle_eV": [3.04, 2.94], "k_mesh": [4, 4, 1], "largest_force_eV_per_angstrom": 0.142, "relaxation_settled": true, "thickest_mixed_layer_angstrom": 0.0, "contact_atoms": 68, "contact_atoms_over_3.6_angstrom_from_the_semiconductors": 54, "structure_from_the_learned_potential": {"lattice_angstrom": [[5.035, 3.561, 0.0], [-5.035, 7.121, 0.0], [-2.67, -0.573, 30.037]], "species": ["B", "B", "B", "B", "Zr", "B", "B", "B", "B", "Zr", "Zr", "Zr", "B", "B", "B", "B", "O", "O", "O", "O", "O", "O", "O", "O", "O", "O", "O", "O", "C", "C", "C", "C", "C", "C", "C", "C", "C", "C", "C", "C", "C", "C", "C", "C", "C", "C", "C", "C", "C", "C", "C", "C", "C", "C", "C", "C", "C", "C", "C", "C", "C", "C", "C", "C", "C", "C", "C", "C", "C", "C", "C", "C", "C", "C", "C", "C", "C", "C", "C", "C", "C", "C", "C", "C", "C", "C", "C", "C", "C", "C", "C", "C", "C", "C", "C", "C", "C", "C", "C", "C", "C", "C", "C", "C", "C", "C", "C", "C", "C", "C", "C", "C", "C", "C", "C", "C", "C", "C", "C", "C", "C", "C", "C", "C", "C", "C", "C", "C", "C", "C", "C", "C", "C", "C", "C", "C", "C", "C", "C", "C", "C", "C", "C", "C", "C", "C", "C", "C", "C", "C", "C", "C", "C", "C", "C", "C", "C", "C", "C", "C", "C", "C", "C", "C", "C", "C", "C", "C", "C", "C", "C", "C", "O", "O", "O", "O", "O", "O", "O", "O", "O", "O", "O", "O", "B", "B", "B", "B", "Zr", "Zr", "Zr", "B", "B", "B", "B", "Zr", "B", "B", "B", "B", "B", "B", "B", "B", "Zr", "Zr", "Zr", "Zr", "B", "B", "B", "B", "B", "B", "B", "B", "Zr", "Zr", "Zr", "Zr", "B", "B", "B", "B", "B", "B", "B", "B", "Zr", "Zr", "Zr", "Zr", "B", "B", "B", "B"], "cartesian_positions_angstrom": [[0.238, 9.934, -11.109], [1.483, 5.451, -11.128], [-0.992, 3.739, -11.03], [-2.274, 8.161, -11.004], [3.833, 4.865, -10.698], [-0.043, 5.106, -10.49], [-1.363, 9.583, -10.47], [2.44, 6.754, -10.424], [-3.847, 7.63, -10.415], [0.066, 7.647, -10.096], [-2.463, 5.693, -10.051], [1.22, 3.063, -9.742], [2.576, 6.106, -8.846], [-0.013, 5.468, -8.834], [3.719, 2.738, -8.779], [-3.819, 7.384, -8.698], [1.194, 8.613, -8.508], [3.649, 5.223, -8.44], [1.333, 5.087, -8.311], [-1.219, 4.98, -8.277], [1.296, 1.533, -8.209], [-1.243, 8.578, -8.215], [-2.581, 6.843, -8.152], [-0.006, 6.758, -8.137], [-0.07, 10.479, -8.066], [0.115, 3.34, -8.033], [2.646, 3.328, -8.008], [2.434, 6.999, -7.828], [1.244, 8.905, -7.026], [-1.257, 1.855, -6.939], [-2.552, 6.205, -6.927], [-1.282, 5.383, -6.924], [0.017, 2.693, -6.876], [-0.007, 6.234, -6.857], [1.278, 1.857, -6.849], [-1.238, 8.928, -6.856], [1.268, 5.371, -6.86], [0.02, 9.779, -6.839], [2.546, 2.672, -6.801], [2.514, 6.231, -6.751], [1.256, 7.994, -5.711], [3.785, 4.438, -5.704], [-1.254, 7.983, -5.68], [-3.77, 7.998, -5.677], [-1.268, 4.441, -5.676], [-2.527, 7.117, -5.68], [1.26, 4.423, -5.674], [-0.008, 3.575, -5.648], [0.006, 7.136, -5.662], [0.01, 0.015, -5.651], [2.53, 3.578, -5.634], [-2.518, 3.565, -5.593], [1.259, 8.908, -4.427], [-1.254, 5.349, -4.419], [-1.255, 1.786, -4.416], [-2.516, 6.228, -4.414], [-1.255, 8.901, -4.409], [-0.005, 2.669, -4.406], [1.257, 5.344, -4.406], [1.261, 1.782, -4.406], [0.005, 9.792, -4.406], [0.004, 6.232, -4.405], [2.522, 2.668, -4.394], [2.517, 6.233, -4.376], [-2.518, 7.121, -3.147], [1.259, 8.011, -3.147], [2.518, 3.561, -3.147], [-3.777, 8.011, -3.147], [0.0, 3.561, -3.147], [3.777, 4.451, -3.147], [0.0, 7.121, -3.147], [-1.259, 4.451, -3.147], [0.0, 0.0, -3.147], [-1.259, 8.011, -3.147], [-2.518, 3.561, -3.147], [1.259, 4.451, -3.147], [-1.259, 8.902, -1.888], [-2.518, 6.231, -1.888], [3.777, 5.341, -1.888], [2.518, 2.67, -1.888], [1.259, 5.341, -1.888], [0.0, 2.67, -1.888], [-3.777, 5.341, -1.888], [0.0, 6.231, -1.888], [1.259, 1.78, -1.888], [0.0, 9.792, -1.888], [-1.259, 5.341, -1.888], [2.518, 6.231, -1.888], [0.0, 0.0, -0.629], [-1.259, 8.011, -0.629], [0.0, 3.561, -0.629], [3.777, 4.451, -0.629], [-2.518, 3.561, -0.629], [1.259, 4.451, -0.629], [-2.518, 7.121, -0.629], [1.259, 8.011, -0.629], [2.518, 3.561, -0.629], [1.259, 0.89, -0.629], [0.0, 7.121, -0.629], [-1.259, 4.451, -0.629], [1.259, 1.78, 0.629], [0.0, 9.792, 0.629], [1.259, 5.341, 0.629], [0.0, 2.67, 0.629], [-1.259, 5.341, 0.629], [2.518, 6.231, 0.629], [-1.259, 8.902, 0.629], [-2.518, 6.231, 0.629], [-1.259, 1.78, 0.629], [2.518, 2.67, 0.629], [-3.777, 5.341, 0.629], [0.0, 6.231, 0.629], [2.518, 3.561, 1.888], [1.259, 0.89, 1.888], [-2.518, 3.561, 1.888], [1.259, 4.451, 1.888], [0.0, 7.121, 1.888], [-1.259, 4.451, 1.888], [0.0, 0.0, 1.888], [-1.259, 8.011, 1.888], [0.0, 3.561, 1.888], [3.777, 4.451, 1.888], [-2.518, 7.121, 1.888], [1.259, 8.011, 1.888], [-1.259, 1.78, 3.147], [2.518, 2.67, 3.147], [-1.259, 5.341, 3.147], [2.518, 6.231, 3.147], [-3.777, 5.341, 3.147], [0.0, 6.231, 3.147], [1.259, 1.78, 3.147], [0.0, 9.792, 3.147], [1.259, 5.341, 3.147], [0.0, 2.67, 3.147], [-1.259, 8.902, 3.147], [-2.518, 6.231, 3.147], [-2.525, 7.123, 4.373], [-0.007, 7.12, 4.38], [-1.264, 8.012, 4.396], [2.51, 3.558, 4.408], [-0.002, 3.563, 4.409], [-2.513, 3.563, 4.413], [1.254, 7.999, 4.406], [1.263, 4.451, 4.41], [0.006, 0.004, 4.419], [-1.258, 4.444, 4.425], [-3.783, 8.018, 4.428], [3.777, 4.442, 4.418], [-2.524, 6.22, 5.586], [0.001, 6.223, 5.606], [2.508, 2.651, 5.662], [-1.255, 8.927, 5.663], [-0.026, 2.672, 5.667], [1.261, 5.372, 5.672], [-3.771, 5.344, 5.663], [0.01, 9.775, 5.676], [2.528, 6.235, 5.683], [-1.256, 5.37, 5.691], [-1.267, 1.786, 5.698], [1.232, 1.81, 5.723], [-2.526, 7.118, 6.739], [0.007, 7.109, 6.786], [-1.265, 7.959, 6.806], [2.496, 3.556, 6.852], [-0.011, 3.6, 6.855], [1.25, 4.442, 6.867], [1.27, 7.958, 6.882], [3.761, 4.373, 6.908], [-2.488, 3.598, 6.914], [-0.016, 10.653, 6.92], [-3.78, 7.953, 6.952], [-1.247, 4.466, 7.0], [-2.472, 6.384, 7.84], [-0.02, 6.448, 7.911], [0.075, 2.911, 8.084], [2.417, 2.937, 8.087], [2.571, 6.539, 8.148], [-1.311, 8.261, 8.198], [-0.11, 10.081, 8.19], [1.267, 4.798, 8.229], [1.186, 8.318, 8.242], [3.757, 4.737, 8.267], [1.405, 1.06, 8.418], [-1.227, 4.744, 8.505], [-1.225, 2.473, 8.706], [-0.046, 8.786, 8.716], [1.336, 3.536, 8.803], [-2.523, 7.35, 8.819], [-0.087, 5.954, 9.824], [-2.613, 4.274, 10.041], [3.722, 3.466, 10.082], [-2.421, 6.796, 10.418], [0.011, 8.594, 10.425], [-1.208, 2.372, 10.435], [1.306, 3.993, 10.49], [1.196, 1.593, 10.692], [2.219, 5.422, 11.004], [-4.027, 6.3, 11.038], [-1.486, 8.126, 11.083], [-0.276, 3.67, 11.102], [-0.88, 4.527, 12.472], [1.624, 6.289, 12.434], [-2.124, 8.974, 12.499], [-4.66, 7.18, 12.47], [0.25, 8.275, 12.817], [-2.276, 6.51, 12.789], [-1.042, 2.044, 12.831], [1.5, 3.834, 12.871], [0.066, 5.846, 13.177], [-2.447, 4.062, 13.154], [3.855, 3.169, 13.183], [1.331, 1.391, 13.195], [-0.56, 6.736, 14.649], [-3.075, 4.956, 14.638], [3.227, 4.058, 14.658], [0.699, 2.279, 14.653], [-4.49, 6.95, 15.028], [-1.969, 8.732, 15.021], [-0.716, 4.287, 15.002], [1.804, 6.066, 14.995], [0.385, 8.062, 15.383], [-2.125, 6.286, 15.378], [-0.875, 1.835, 15.371], [1.653, 3.614, 15.383], [-0.241, 8.952, 16.878], [-2.753, 7.17, 16.866], [-1.501, 2.726, 16.824], [1.021, 4.507, 16.832], [0.845, 2.053, 17.173], [3.389, 3.853, 17.203], [-0.395, 6.506, 17.235], [-2.933, 4.748, 17.169], [-4.321, 6.723, 17.598], [-1.804, 8.478, 17.579], [-0.558, 4.04, 17.51], [1.99, 5.848, 17.56]]}, "structure_relaxed_in_r2scan": {"lattice_angstrom": [[5.035, 3.561, 0.0], [-5.035, 7.121, 0.0], [-2.743, -0.478, 30.013]], "species": ["B", "B", "B", "B", "Zr", "B", "B", "B", "B", "Zr", "Zr", "Zr", "B", "B", "B", "B", "O", "O", "O", "O", "O", "O", "O", "O", "O", "O", "O", "O", "C", "C", "C", "C", "C", "C", "C", "C", "C", "C", "C", "C", "C", "C", "C", "C", "C", "C", "C", "C", "C", "C", "C", "C", "C", "C", "C", "C", "C", "C", "C", "C", "C", "C", "C", "C", "C", "C", "C", "C", "C", "C", "C", "C", "C", "C", "C", "C", "C", "C", "C", "C", "C", "C", "C", "C", "C", "C", "C", "C", "C", "C", "C", "C", "C", "C", "C", "C", "C", "C", "C", "C", "C", "C", "C", "C", "C", "C", "C", "C", "C", "C", "C", "C", "C", "C", "C", "C", "C", "C", "C", "C", "C", "C", "C", "C", "C", "C", "C", "C", "C", "C", "C", "C", "C", "C", "C", "C", "C", "C", "C", "C", "C", "C", "C", "C", "C", "C", "C", "C", "C", "C", "C", "C", "C", "C", "C", "C", "C", "C", "C", "C", "C", "C", "C", "C", "C", "C", "C", "C", "C", "C", "C", "C", "O", "O", "O", "O", "O", "O", "O", "O", "O", "O", "O", "O", "B", "B", "B", "B", "Zr", "Zr", "Zr", "B", "B", "B", "B", "Zr", "B", "B", "B", "B", "B", "B", "B", "B", "Zr", "Zr", "Zr", "Zr", "B", "B", "B", "B", "B", "B", "B", "B", "Zr", "Zr", "Zr", "Zr", "B", "B", "B", "B", "B", "B", "B", "B", "Zr", "Zr", "Zr", "Zr", "B", "B", "B", "B"], "cartesian_positions_angstrom": [[0.236, 9.935, -11.107], [1.489, 5.455, -11.122], [-0.993, 3.728, -11.027], [-2.266, 8.166, -10.995], [3.858, 4.848, -10.64], [-0.033, 5.088, -10.483], [-1.357, 9.578, -10.46], [2.455, 6.737, -10.419], [-3.837, 7.626, -10.406], [0.087, 7.632, -10.115], [-2.448, 5.674, -10.07], [1.228, 3.034, -9.765], [2.546, 6.102, -8.816], [-0.011, 5.448, -8.839], [3.732, 2.717, -8.765], [-3.831, 7.393, -8.694], [1.19, 8.624, -8.468], [3.646, 5.238, -8.422], [1.354, 5.1, -8.296], [-1.222, 4.987, -8.286], [1.284, 1.532, -8.193], [-1.241, 8.567, -8.194], [-2.59, 6.844, -8.146], [-0.004, 6.744, -8.146], [-0.084, 10.484, -8.057], [0.125, 3.356, -8.006], [2.644, 3.309, -8.013], [2.446, 7.005, -7.796], [1.234, 8.904, -7.031], [-1.26, 1.85, -6.931], [-2.558, 6.205, -6.929], [-1.288, 5.375, -6.931], [0.02, 2.698, -6.87], [-0.011, 6.229, -6.862], [1.272, 1.85, -6.846], [-1.243, 8.925, -6.848], [1.271, 5.373, -6.853], [0.012, 9.778, -6.837], [2.539, 2.666, -6.8], [2.52, 6.226, -6.73], [1.253, 7.992, -5.71], [3.785, 4.436, -5.704], [-1.259, 7.984, -5.674], [-3.77, 7.999, -5.673], [-1.267, 4.442, -5.676], [-2.53, 7.115, -5.68], [1.255, 4.426, -5.671], [-0.008, 3.574, -5.641], [-0.002, 7.132, -5.664], [0.012, 0.01, -5.652], [2.527, 3.578, -5.635], [-2.52, 3.571, -5.584], [1.252, 8.906, -4.43], [-1.26, 5.346, -4.416], [-1.255, 1.785, -4.417], [-2.521, 6.228, -4.416], [-1.261, 8.9, -4.406], [-0.004, 2.675, -4.4], [1.256, 5.341, -4.405], [1.26, 1.784, -4.408], [0.0, 9.795, -4.403], [0.0, 6.231, -4.407], [2.52, 2.675, -4.394], [2.516, 6.233, -4.372], [-2.518, 7.121, -3.147], [1.259, 8.011, -3.147], [2.518, 3.561, -3.147], [-3.777, 8.011, -3.147], [0.0, 3.561, -3.147], [3.777, 4.451, -3.147], [0.0, 7.121, -3.147], [-1.259, 4.451, -3.147], [0.0, 0.0, -3.147], [-1.259, 8.011, -3.147], [-2.518, 3.561, -3.147], [1.259, 4.451, -3.147], [-1.259, 8.902, -1.888], [-2.518, 6.231, -1.888], [3.777, 5.341, -1.888], [2.518, 2.67, -1.888], [1.259, 5.341, -1.888], [0.0, 2.67, -1.888], [-3.777, 5.341, -1.888], [0.0, 6.231, -1.888], [1.259, 1.78, -1.888], [0.0, 9.792, -1.888], [-1.259, 5.341, -1.888], [2.518, 6.231, -1.888], [0.0, 0.0, -0.629], [-1.259, 8.011, -0.629], [0.0, 3.561, -0.629], [3.777, 4.451, -0.629], [-2.518, 3.561, -0.629], [1.259, 4.451, -0.629], [-2.518, 7.121, -0.629], [1.259, 8.011, -0.629], [2.518, 3.561, -0.629], [1.259, 0.89, -0.629], [0.0, 7.121, -0.629], [-1.259, 4.451, -0.629], [1.259, 1.78, 0.629], [0.0, 9.792, 0.629], [1.259, 5.341, 0.629], [0.0, 2.67, 0.629], [-1.259, 5.341, 0.629], [2.518, 6.231, 0.629], [-1.259, 8.902, 0.629], [-2.518, 6.231, 0.629], [-1.259, 1.78, 0.629], [2.518, 2.67, 0.629], [-3.777, 5.341, 0.629], [0.0, 6.231, 0.629], [2.518, 3.561, 1.888], [1.259, 0.89, 1.888], [-2.518, 3.561, 1.888], [1.259, 4.451, 1.888], [0.0, 7.121, 1.888], [-1.259, 4.451, 1.888], [0.0, 0.0, 1.888], [-1.259, 8.011, 1.888], [0.0, 3.561, 1.888], [3.777, 4.451, 1.888], [-2.518, 7.121, 1.888], [1.259, 8.011, 1.888], [-1.259, 1.78, 3.147], [2.518, 2.67, 3.147], [-1.259, 5.341, 3.147], [2.518, 6.231, 3.147], [-3.777, 5.341, 3.147], [0.0, 6.231, 3.147], [1.259, 1.78, 3.147], [0.0, 9.792, 3.147], [1.259, 5.341, 3.147], [0.0, 2.67, 3.147], [-1.259, 8.902, 3.147], [-2.518, 6.231, 3.147], [-2.521, 7.12, 4.371], [-0.002, 7.119, 4.382], [-1.261, 8.012, 4.394], [2.513, 3.558, 4.406], [0.0, 3.556, 4.407], [-2.512, 3.556, 4.413], [1.258, 8.002, 4.406], [1.263, 4.451, 4.412], [-0.001, 0.0, 4.415], [-1.256, 4.441, 4.426], [-3.783, 8.01, 4.42], [3.775, 4.448, 4.422], [-2.521, 6.217, 5.579], [0.003, 6.223, 5.609], [2.509, 2.658, 5.662], [-1.264, 8.919, 5.663], [-0.012, 2.668, 5.668], [1.262, 5.371, 5.671], [-3.769, 5.344, 5.665], [0.002, 9.77, 5.669], [2.533, 6.234, 5.682], [-1.253, 5.363, 5.693], [-1.26, 1.789, 5.696], [1.246, 1.798, 5.714], [-2.53, 7.112, 6.728], [0.006, 7.103, 6.803], [-1.271, 7.952, 6.81], [2.501, 3.571, 6.852], [-0.011, 3.598, 6.854], [1.244, 4.446, 6.87], [1.274, 7.961, 6.889], [3.77, 4.386, 6.91], [-2.484, 3.592, 6.919], [-0.018, 10.647, 6.915], [-3.778, 7.945, 6.94], [-1.245, 4.466, 7.016], [-2.485, 6.376, 7.828], [-0.019, 6.463, 7.929], [0.083, 2.908, 8.078], [2.418, 2.963, 8.098], [2.577, 6.532, 8.14], [-1.314, 8.254, 8.194], [-0.101, 10.081, 8.18], [1.259, 4.806, 8.224], [1.18, 8.316, 8.232], [3.772, 4.74, 8.258], [1.404, 1.046, 8.393], [-1.224, 4.74, 8.474], [-1.218, 2.471, 8.71], [-0.045, 8.785, 8.719], [1.317, 3.561, 8.797], [-2.515, 7.343, 8.802], [-0.116, 6.002, 9.87], [-2.623, 4.307, 10.044], [3.695, 3.477, 10.115], [-2.449, 6.828, 10.418], [-0.005, 8.613, 10.423], [-1.234, 2.391, 10.433], [1.291, 4.011, 10.478], [1.154, 1.619, 10.617], [2.205, 5.436, 10.997], [-4.04, 6.327, 11.047], [-1.516, 8.143, 11.083], [-0.288, 3.687, 11.095], [-0.905, 4.564, 12.455], [1.589, 6.327, 12.421], [-2.158, 9.017, 12.482], [-4.694, 7.221, 12.45], [0.208, 8.325, 12.787], [-2.316, 6.566, 12.773], [-1.087, 2.096, 12.803], [1.462, 3.884, 12.851], [0.035, 5.887, 13.144], [-2.477, 4.101, 13.127], [3.82, 3.217, 13.155], [1.298, 1.432, 13.16], [-0.604, 6.798, 14.634], [-3.126, 5.019, 14.622], [3.18, 4.122, 14.641], [0.646, 2.344, 14.635], [-4.536, 7.01, 15.021], [-2.014, 8.793, 15.014], [-0.764, 4.341, 14.985], [1.762, 6.124, 14.982], [0.345, 8.116, 15.37], [-2.167, 6.337, 15.368], [-0.921, 1.891, 15.361], [1.617, 3.667, 15.376], [-0.298, 9.028, 16.883], [-2.81, 7.242, 16.871], [-1.557, 2.797, 16.822], [0.964, 4.586, 16.839], [0.787, 2.122, 17.177], [3.342, 3.922, 17.214], [-0.444, 6.568, 17.232], [-2.983, 4.81, 17.173], [-4.374, 6.797, 17.59], [-1.871, 8.564, 17.561], [-0.617, 4.116, 17.5], [1.936, 5.922, 17.562]]}}], "notes_on_the_results": {"notes": ["the search could add or remove atoms at the chemical potentials given, as if from a reservoir, and the interface energy includes what that gained; had the two crystals been their only source, with pure elements left over, the same cells would give −0.48 J/m², or less if those elements reacted in turn"]}, "run_times": ["structure search with the learned potential PET-MAD, 2 runs (236 to 281 atoms): 2,233 to 2,438 s each on 16 vCPUs (AMD EPYC).", "r²SCAN relaxation in our DFT code (236 atoms): 344 s on 16 vCPUs (AMD EPYC).", "r²SCAN single point in our DFT code (236 atoms): 590 s on 16 vCPUs (Intel Xeon)."]}